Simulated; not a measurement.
{"formula": "Ag2Hg2I3", "space_group": "C2/m", "property": "plasma frequency and Fermi velocity", "method": {"name": "r²SCAN+rVV10", "program": "The DFT code and BoltzTraP2 26.3.1", "known_error": "In our tests on 28 metals, its plasma frequencies missed the measured ones by 13% in the median and were mostly too high, most of all in the magnets Fe and FeSn, at 1.7 and 2.6 times the measured."}, "notes": ["BoltzTraP2 interpolated the bands from 644 irreducible k-points. The sums over the Fermi surface are at 300 K, without spin–orbit coupling. The plasma frequency is Drude's, unscreened. All electrons are taken to have one mean free path λ, which isn't calculated. Correlations that make electrons heavier are left out."], "structure": {"cell": {"a": 13.629, "b": 4.556, "c": 10.116, "beta": 128.34}, "sites": [["Ag", "4i", 0.1713, 0, 0.9266], ["Hg", "4i", 0.21, 0, 0.3962], ["I", "2a", 0, 0, 0], ["I", "4i", 0.3929, 0, 0.2752]], "relaxed_in": "r²SCAN+rVV10", "starting_structure": "a calculated one from the Alexandria database"}, "values": {"plasma_frequency_eV": 2.26, "rms_fermi_velocity_1e5_m_per_s": 7.62, "resistivity_times_mean_free_path_1e-16_ohm_m2": 75.7, "lowest_plasma_frequency_eV": 0.74, "highest_plasma_frequency_eV": 3.04, "resistivity_times_mean_free_path_along_best_axis_1e-16_ohm_m2": 44.3, "resistivity_times_mean_free_path_along_worst_axis_1e-16_ohm_m2": 445}, "ground_state": {"method": "r²SCAN+rVV10", "program": "dft", "energy_above_hull_meV_per_atom": 106, "magnetic_order": "none"}, "notes_on_the_results": {"notes": ["The plasma frequency is 3.04 eV along b, 2.36 at 4° from the normal to the ab plane and 0.74 at 4° from a, with a root mean square of 2.26. On their own k-mesh, these sums have 0.12 states per eV and atom at the Fermi level.", "The resistivity times λ is 44.3 × 10⁻¹⁶ Ω m² along b, 67.5 at 4° from the normal to the ab plane and 445 at 4° from a, with a harmonic mean of 75.7."]}, "run_times": {"this_property": ["r²SCAN+rVV10 single point with band energies, 5 runs (7 atoms, 200 k-points): from 12 s to 33 s (both of those: bands at 320 k-points) on 16 vCPUs, summing to 1.8 min.", "BoltzTraP2, band interpolation and Boltzmann transport, 3 runs (7 atoms): from 2 s (1 band, 86 irreducible k-points) to 3 s (2 bands, 644 irreducible k-points) on 4 vCPUs (Intel Xeon), summing to 8 s.", "Together these used 30 vCPU-minutes."]}}